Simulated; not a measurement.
{"material": "amorphous Ca₂La₂O₅ on Si", "family": "amorphous insulators on silicon, germanium and other cubic channels", "design": {"channel": "Si", "host": "La", "guest": "Ca", "share": 0.5, "nitrogen": 0}, "what": "one cell of amorphous Ca₂La₂O₅", "formula": "Ca22La22O55", "method": "Quenched from the melt with the learned potential PET-MAD, which also gave the vibrations, and relaxed with its cell in r²SCAN (our DFT code). The gap with vibrations is from one snapshot, so its difference from the gap at rest is noisy. A gap is at Γ. It passes over one filled level for every 20 anions, and up to as many empty ones that are spread over fewer than ten atoms. The optical permittivity is from r²SCAN in VASP.", "check_against_measurements": {"summary": "This method failed its check, against internal photoemission from one group on 12 channels and photoemission from seven groups on silicon. Between channels, a change in the insulator's conduction edge over the channel's valence edge was 0.68 eV off (root mean square), where 0.5 was allowed and predicting no change gives 0.70. A change of insulator was 0.69 eV off for electrons, against 0.64, and 0.87 for holes, against 0.92. Without silica, both were about twice as far off as predicting no change. Against internal photoemission, the conduction edges of insulators other than silica lay 0.5 eV too low on silicon, on average, and 0.5 eV too high on germanium. Barriers for holes were 0.7 eV too high on average, and Al₂O₃'s and HfO₂'s on silicon 0.9 to 2.3 eV too high. Nine of the alloy channels weren't compared, SiGe among them. The channel's gap, which the barrier for electrons subtracts, is unchecked, as are the density, the permittivity and the bonds.", "properties": {}}, "caveats": ["By our own rule, a cell is partly crystallised if its cations' strongest Bragg peak is over half a perfect crystal's. Glassy ones have 0.15 to 0.4 of it, and some lie between.", "The hybrid's gaps of these glasses can miss those of real films by about 2 eV either way. Silica's is 9.9 eV against a measured 8.9 (Afanas'ev and Stesmans, 2000)."], "quench_ps": 13.8, "partly_crystallised": false, "density_g_cm3": 4.353, "optical_permittivity_zz": 3.557, "gap_ev": {"r2scan": 3.006, "hse06": 3.958, "dielectric_dependent_pbe0": 4.943, "dielectric_dependent_pbe0_with_vibrations": 4.744}, "cations": {"Ca": {"anions_around": 4.909, "median_bond_angstrom": 2.335}, "La": {"anions_around": 5.591, "median_bond_angstrom": 2.416}}, "largest_force_left_ev_angstrom": 0.026, "structure_from_learned_potential": {"lattice_angstrom": [[12.154, 0.0, 0.0], [0.0, 12.154, 0.0], [0.0, 0.0, 12.154]], "sites_fractional": [["Ca", 0.1984, 0.4197, 0.842], ["Ca", 0.0512, 0.0335, 0.2207], ["Ca", 0.8721, 0.9117, 0.8663], ["La", 0.9923, 0.682, 0.7459], ["La", 0.3378, 0.2855, 0.2785], ["O", 0.2213, 0.4151, 0.1874], ["O", 0.2189, 0.239, 0.8965], ["Ca", 0.5219, 0.5288, 0.3414], ["O", 0.6591, 0.7998, 0.9496], ["O", 0.3163, 0.971, 0.8812], ["O", 0.4811, 0.8674, 0.4876], ["O", 0.5496, 0.0187, 0.0127], ["O", 0.5839, 0.5782, 0.7172], ["Ca", 0.0593, 0.5045, 0.2043], ["O", 0.9316, 0.6071, 0.1008], ["O", 0.4034, 0.7553, 0.0024], ["O", 0.6957, 0.7462, 0.1894], ["O", 0.1625, 0.1755, 0.2795], ["La", 0.5891, 0.9839, 0.6021], ["O", 0.4378, 0.5733, 0.5019], ["La", 0.7537, 0.3238, 0.4156], ["O", 0.9311, 0.9082, 0.2987], ["Ca", 0.1286, 0.0045, 0.889], ["O", 0.0081, 0.3573, 0.0732], ["Ca", 0.9647, 0.5309, 0.4772], ["O", 0.5453, 0.0539, 0.7766], ["La", 0.4788, 0.2358, 0.5293], ["Ca", 0.0364, 0.9977, 0.6183], ["O", 0.1509, 0.8681, 0.2316], ["O", 0.0955, 0.418, 0.5483], ["La", 0.3444, 0.5401, 0.1128], ["O", 0.9502, 0.0548, 0.7854], ["O", 0.7229, 0.4413, 0.2455], ["La", 0.3371, 0.9788, 0.4221], ["O", 0.5833, 0.3835, 0.4565], ["La", 0.9215, 0.1943, 0.9275], ["Ca", 0.7092, 0.9133, 0.088], ["La", 0.0559, 0.8046, 0.4011], ["O", 0.1679, 0.062, 0.7176], ["O", 0.5247, 0.294, 0.9256], ["Ca", 0.1137, 0.2315, 0.7046], ["O", 0.8104, 0.9582, 0.5534], ["O", 0.8396, 0.7777, 0.7518], ["La", 0.2547, 0.71, 0.8924], ["Ca", 0.3186, 0.8, 0.168], ["Ca", 0.8293, 0.1273, 0.6451], ["La", 0.3826, 0.1471, 0.9087], ["O", 0.1777, 0.9112, 0.5187], ["Ca", 0.7085, 0.6658, 0.8279], ["O", 0.3321, 0.3964, 0.7095], ["O", 0.4643, 0.4133, 0.2052], ["Ca", 0.4761, 0.7196, 0.6139], ["O", 0.7819, 0.2383, 0.7813], ["O", 0.864, 0.5539, 0.8063], ["O", 0.0106, 0.3378, 0.8197], ["O", 0.9918, 0.1722, 0.5653], ["O", 0.0559, 0.0927, 0.043], ["La", 0.1637, 0.2463, 0.0812], ["La", 0.7982, 0.0245, 0.3716], ["La", 0.4855, 0.4612, 0.8262], ["O", 0.953, 0.406, 0.3336], ["O", 0.6824, 0.1629, 0.5115], ["O", 0.1907, 0.6648, 0.1001], ["O", 0.8972, 0.1767, 0.3119], ["O", 0.3576, 0.1782, 0.1015], ["Ca", 0.964, 0.4931, 0.9496], ["La", 0.5022, 0.0657, 0.1894], ["Ca", 0.568, 0.6898, 0.0701], ["La", 0.0567, 0.2682, 0.4154], ["O", 0.4186, 0.9193, 0.2588], ["O", 0.6081, 0.8258, 0.6937], ["O", 0.0042, 0.6439, 0.32], ["La", 0.6594, 0.1493, 0.9025], ["O", 0.1095, 0.5789, 0.8575], ["O", 0.6564, 0.9761, 0.2605], ["O", 0.5948, 0.5342, 0.9761], ["O", 0.3475, 0.7683, 0.7389], ["O", 0.8097, 0.4425, 0.5463], ["Ca", 0.5656, 0.802, 0.3255], ["Ca", 0.6409, 0.5331, 0.5531], ["Ca", 0.8638, 0.394, 0.7189], ["La", 0.8039, 0.6226, 0.2647], ["O", 0.7986, 0.034, 0.9777], ["O", 0.9635, 0.7067, 0.5533], ["O", 0.0503, 0.8261, 0.9139], ["O", 0.4442, 0.1462, 0.3632], ["O", 0.7635, 0.2718, 0.0382], ["O", 0.4063, 0.0657, 0.58], ["Ca", 0.7831, 0.7786, 0.5775], ["Ca", 0.2981, 0.9478, 0.6856], ["O", 0.6879, 0.6687, 0.4291], ["Ca", 0.8718, 0.3148, 0.1843], ["La", 0.0357, 0.7639, 0.1038], ["La", 0.2805, 0.4835, 0.5538], ["La", 0.6171, 0.3859, 0.0851], ["O", 0.3201, 0.3261, 0.4619], ["La", 0.5037, 0.8774, 0.8711], ["O", 0.4506, 0.6635, 0.2261], ["O", 0.3334, 0.5233, 0.923]]}, "structure_after_r2scan": {"lattice_angstrom": [[12.241, -0.203, -0.009], [-0.203, 12.224, 0.198], [-0.009, 0.198, 12.288]], "sites_fractional": [["Ca", 0.1838, 0.4166, 0.8367], ["Ca", 0.0656, 0.0282, 0.2282], ["Ca", 0.8726, 0.9219, 0.851], ["La", 0.9872, 0.6907, 0.7486], ["La", 0.3298, 0.272, 0.2829], ["O", 0.2169, 0.409, 0.1892], ["O", 0.2058, 0.2243, 0.8948], ["Ca", 0.5211, 0.5187, 0.3418], ["O", 0.6553, 0.7959, 0.9505], ["O", 0.3079, 0.9683, 0.8865], ["O", 0.5118, 0.8572, 0.4906], ["O", 0.5479, 0.0151, 0.018], ["O", 0.58, 0.5741, 0.7206], ["Ca", 0.0646, 0.51, 0.2022], ["O", 0.9315, 0.5964, 0.0954], ["O", 0.401, 0.7438, 0.0076], ["O", 0.7032, 0.7469, 0.1862], ["O", 0.1491, 0.1826, 0.2779], ["La", 0.6015, 0.9725, 0.6168], ["O", 0.4476, 0.5798, 0.4992], ["La", 0.7586, 0.3392, 0.4179], ["O", 0.9751, 0.9517, 0.3821], ["Ca", 0.1231, 0.0041, 0.8886], ["O", 0.0028, 0.3536, 0.0685], ["Ca", 0.9676, 0.5434, 0.4697], ["O", 0.5422, 0.0496, 0.7816], ["La", 0.4954, 0.2248, 0.5222], ["Ca", 0.0513, 0.0007, 0.5686], ["O", 0.1463, 0.8639, 0.2194], ["O", 0.1137, 0.4426, 0.4913], ["La", 0.3495, 0.5336, 0.112], ["O", 0.9579, 0.0799, 0.7939], ["O", 0.7089, 0.4389, 0.2385], ["La", 0.3669, 0.9613, 0.429], ["O", 0.5892, 0.3895, 0.467], ["La", 0.9149, 0.1951, 0.9376], ["Ca", 0.7081, 0.914, 0.0812], ["La", 0.0823, 0.8, 0.3983], ["O", 0.1567, 0.0401, 0.7068], ["O", 0.5165, 0.29, 0.9191], ["Ca", 0.0934, 0.2046, 0.7228], ["O", 0.799, 0.9695, 0.5648], ["O", 0.8384, 0.7912, 0.7324], ["La", 0.2519, 0.7007, 0.8939], ["Ca", 0.3239, 0.7925, 0.1676], ["Ca", 0.8391, 0.1356, 0.6469], ["La", 0.3744, 0.1429, 0.921], ["O", 0.2024, 0.9044, 0.5114], ["Ca", 0.7013, 0.6886, 0.8104], ["O", 0.3212, 0.4063, 0.716], ["O", 0.4553, 0.4038, 0.2163], ["Ca", 0.4727, 0.7142, 0.6245], ["O", 0.7743, 0.2374, 0.7771], ["O", 0.8544, 0.5651, 0.81], ["O", 0.0002, 0.3419, 0.8164], ["O", 0.9981, 0.1796, 0.558], ["O", 0.0497, 0.0909, 0.0513], ["La", 0.156, 0.2499, 0.0807], ["La", 0.7993, 0.0422, 0.3831], ["La", 0.4707, 0.4612, 0.8315], ["O", 0.9367, 0.4276, 0.3245], ["O", 0.6918, 0.1679, 0.5025], ["O", 0.1887, 0.6575, 0.1033], ["O", 0.8758, 0.2037, 0.3197], ["O", 0.361, 0.1761, 0.1078], ["Ca", 0.9577, 0.4936, 0.9464], ["La", 0.513, 0.061, 0.1934], ["Ca", 0.5698, 0.6843, 0.074], ["La", 0.0475, 0.2831, 0.4043], ["O", 0.4314, 0.9071, 0.2578], ["O", 0.59, 0.8199, 0.7195], ["O", 0.9956, 0.6618, 0.3034], ["La", 0.6529, 0.1522, 0.8975], ["O", 0.1006, 0.5794, 0.8533], ["O", 0.6732, 0.9775, 0.258], ["O", 0.5448, 0.5186, 0.0049], ["O", 0.3435, 0.7666, 0.7441], ["O", 0.8199, 0.4512, 0.5526], ["Ca", 0.5809, 0.7939, 0.326], ["Ca", 0.645, 0.5393, 0.5566], ["Ca", 0.8486, 0.4028, 0.7283], ["La", 0.8062, 0.615, 0.2561], ["O", 0.7938, 0.033, 0.9633], ["O", 0.9821, 0.7138, 0.551], ["O", 0.0379, 0.827, 0.9073], ["O", 0.4513, 0.1385, 0.3592], ["O", 0.7509, 0.2698, 0.0399], ["O", 0.4225, 0.0508, 0.5802], ["Ca", 0.8132, 0.7863, 0.5509], ["Ca", 0.2989, 0.9466, 0.6913], ["O", 0.7116, 0.6688, 0.4277], ["Ca", 0.8594, 0.3295, 0.1787], ["La", 0.0373, 0.7553, 0.0958], ["La", 0.2956, 0.471, 0.5445], ["La", 0.5947, 0.3666, 0.092], ["O", 0.3394, 0.3159, 0.464], ["La", 0.4962, 0.8768, 0.8806], ["O", 0.4544, 0.6573, 0.2279], ["O", 0.3151, 0.5165, 0.9254]]}, "run_times": ["r²SCAN and HSE06 on the channel's crystal in our DFT code (8 atoms): 26 s on 16 vCPUs (Intel Xeon).", "melt, quench and vibrations of the glass with PET-MAD, 6 runs (99 atoms): 1,906 to 2,664 s each on 4 vCPUs (AMD EPYC).", "r²SCAN relaxation of the glass in our DFT code, 6 runs (99 atoms): 201 to 595 s each on 16 vCPUs (AMD EPYC).", "levels of the glass in our DFT code, once with HSE06 and twice with dielectric-dependent PBE0, 6 runs (99 atoms): 333 to 953 s each on 16 vCPUs (AMD EPYC, Intel Xeon).", "melt and quench of the insulator on the channel with PET-MAD, 10 runs (212 atoms): 420 to 1,772 s each on 16 vCPUs (AMD EPYC, Intel Xeon).", "r²SCAN relaxation of the stack in our DFT code, 10 runs (212 atoms): 165 to 870 s each on 16 vCPUs (AMD EPYC, Intel Xeon)."]}